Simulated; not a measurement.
{"formula": "BaMg2IrGa", "space_group": "P4/mmm", "property": "magnetic ground state among collinear orders", "method": {"name": "r²SCAN", "program": "dft", "known_error": "On metals with no moment on V to Ni or in an f shell in our tests, it told rightly whether a magnet has a net moment or is an antiferromagnet in 4 of 7, gave moments to 7 of 18 that have no magnetic order, and made weak magnets' moments several times too large. Its competing phases and elements may have used any of our builds. Put on one zero, their energies agreed within 0.13 meV per atom in nine of ten, but about one magnetic run in fifty ended in another state."}, "notes": ["The moments are spins alone, and a site's is that within a sphere whose radius is about 0.4 of its atom's shortest bond.", "The values leave out spin–orbit coupling."], "caution": "Some of these results are doubtful; see the notes after them.", "structure": {"cell": {"a": 5.087, "c": 4.859}, "sites": [["Ba", "1a", 0, 0, 0], ["Mg", "2e", 0, 0.5, 0.5], ["Ir", "1d", 0.5, 0.5, 0.5], ["Ga", "1c", 0.5, 0.5, 0]], "relaxed_in": "r²SCAN", "starting_structure": "a calculated one from the Open Quantum Materials Database"}, "values": {"magnetic_order": "antiferromagnetic", "kind_of_order_is_decided_in_this_method": true, "net_moment_μB_per_formula_unit": 0.0, "site_moments_μB": {"Ba": [0.06, -0.06]}, "list_of_orders": [{"order": "parallel spins", "energy_meV_per_magnetic_atom": 0}, {"order": "the ground state's order (spins opposed in half of the Ba–Ba pairs at 5.09 Å)", "energy_meV_per_magnetic_atom": 1.8}]}, "ground_state": {"method": "r²SCAN", "program": "dft", "energy_above_hull_meV_per_atom": 0}, "notes_on_the_results": {"notes": ["By their coarse meshes of k-points, the list's energies can be several meV off.", "Spins are parallel out to 4.86 Å, and opposed in half of the Ba–Ba pairs at 5.09 Å and in half at 7.03 Å. Each spin is spread over several atoms or lies between them. The spin density's absolute value adds up to 0.32 μB per formula unit, and the moments within atomic spheres, without their signs, to 0.06. The state that counts as parallel spins has a net moment of 0.25 μB per formula unit. DFT often gives a metal weak moments that the real one lacks, so this one's may not be real.", "This is the lowest state found from eight collinear starts. The list's distances and energies, per Ba, are from rougher runs with fewer k-points, on the structure relaxed from parallel spins. With the full k-points, and relaxed only where that promised a gain, this state lies 6.3 meV per Ba below parallel spins. Relaxing this order promised next to no gain, so its structure is the one to which the parallel start relaxed. Most of the moment lies outside the spheres of the atoms that count as magnetic, so these energies aren't couplings between those atoms' spins. The list leaves out the starts that lost their opposed spins, or that were compared only on other k-points. On the structure relaxed from parallel spins, this order lies 6.3 meV per Ba below them with the full k-points, and 5.5 below them with a finer mesh."]}}